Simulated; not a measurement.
{"formula": "BaZrO3", "space_group": "Pm-3m", "property": "the electronic and static permittivities, Born charges and optical vibrations at Γ", "method": {"name": "the dielectric response, starting from the crystal as relaxed in PBE0", "program": "our DFT code", "run_in": "PBE0", "as_run": ["Our DFT code calculated the response to a field and the vibrations at Γ by perturbation theory in PBE0, for the relaxed crystal."], "by_quantity": ["birefringence: PBE0, of the electrons alone, at long wavelengths; in size", "refractive index: PBE0, of the electrons alone, at long wavelengths"], "in_general": "Perturbation theory gives the electronic permittivity and, except in most magnets, the Born charges. Where it can't take the ground state's functional, another stands in. Harmonic vibrations give the ions' part. Against measurements, r²SCAN's electronic permittivity was typically 5% off (HSE06's 2%), at worst 31% high or 66% low, and the top frequency 3%. Across 120 crystals, r²SCAN's static permittivity was typically 4% off below 20, and 21% above. Our DFT code gives the electrons' response and force constants. A repeat uses VASP. Our own scripts take slopes where runs give only forces or Berry phases, impose symmetry and sum rules, find the modes, and apply Gonze and Lee's formulas."}, "notes": ["Our DFT code calculated the response to a field and the vibrations at Γ by perturbation theory in PBE0, for the relaxed crystal."], "values": {"electronic_permittivity": 4.22, "static_permittivity": 53.7, "refractive_index": 2.054, "birefringence": 0, "lowest_optical_vibration_at_Γ_in_cm⁻¹": 101, "highest_vibration_at_Γ_without_the_longitudinal_shift_in_cm⁻¹": 498, "highest_vibration_at_Γ_with_the_longitudinal_shift_in_cm⁻¹": 697}, "structure": {"cell": {"a": 4.192}, "sites": [["Ba", "1a", 0, 0, 0], ["Zr", "1b", 0.5, 0.5, 0.5], ["O", "3c", 0, 0.5, 0.5]], "relaxed_in": "PBE0", "starting_structure": "a measured one from the Crystallography Open Database"}, "notes_on_the_results": {"notes": ["Electronic permittivity ε∞, with the ions held: 4.22. Well below the gap and above the vibrations, the mean gives a refractive index of 2.054.", "Born charges in e, as means over directions: Ba +2.71, Zr +5.89, O −2.87 (principal values −4.63, −1.99 and −1.99).", "Static permittivity, with the ions free and the cell held: 53.7. Of the 49.4 that the ions add to the mean, 29.2 comes from the vibration at 101 cm⁻¹ (kinetic energy 45% Ba, 42% O and 13% Zr) and 18.4 from that at 204 cm⁻¹ (53% Zr and 41% O). The polar vibrations' mean frequency, weighted by what each adds and taken over inverse squares, is 122 cm⁻¹.", "Optical vibrations at Γ, without the longitudinal shift, in cm⁻¹: 101* (×3), 204* (×3), 204 (×3), 498* (×3). Those marked * are infrared-active. The lowest one's kinetic energy is 45% Ba, 42% O and 13% Zr, and the highest one's 99% O. With the field that a long polar wave brings, the highest frequency in any direction is 697 cm⁻¹, and that vibration's kinetic energy is 86% O and 13% Zr."]}, "run_times": {"this_calculation": ["Our DFT code, PBE0 DFPT Γ-point phonons with their ground state (5 atoms, 128 k-points): 75 s on 16 vCPUs (Intel Xeon).", "Our DFT code, PBE0 single point (5 atoms, 32 k-points): 5 s on 16 vCPUs (Intel Xeon).", "Our DFT code, PBE0 DFPT permittivity and Born charges with their ground state, 2 runs (5 atoms): 8 s (32 k-points) and 19 s (128 k-points) on 16 vCPUs (Intel Xeon).", "Together these used 29 vCPU-minutes."]}}